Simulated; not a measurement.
{"molecule": "AlCl(NMe2)", "what": "The cross section and rate for the ionisation of chloro(dimethylamido)aluminium by electrons, with its polarisability, in the gas", "formula": "C2H6AlClN", "ligands": {"NMe2": "dimethylamido"}, "about": "Each species is calculated as one molecule in vacuum, in its lowest form found. Molecules are chosen to fill series, and some have never been made.", "series": ["The ions of MCl(NMe2), in the gas", "The ions of Al(NMe2)X, in the gas", "The ions of AlClX, in the gas", "The ions of AlClₙ(NMe2), in the gas", "The ions of AlCl₂₋ₙ(NMe2)ₙ, in the gas", "The ions of AlCl(NMe2)ₙ, in the gas"], "method": {"structure": "The lowest form found of the neutral, a doublet, from starts that the learned potential OrbMol-v2 proposed. It was relaxed in ωB97X-D3(BJ), in PySCF.", "cross_section": "The binary-encounter-Bethe (BEB) model of Kim and Rudd (Phys. Rev. A 50, 3954), a formula with no fitted constant, on the binding and kinetic energies of Hartree–Fock orbitals from PySCF 2.15.1. Those are in def2-TZVP. The level with the largest share (96%) of the orbital that ωB97X-D3(BJ)'s ion lacks is moved to ωB97M-V's vertical ionisation energy, as is any that lies above that, and the others keep Hartree–Fock's energies, which are often too deep. The rates depend strongly on those levels, so they're rougher than the peak. It's the total over all the ions that a collision gives, but leaves out excitation followed by autoionisation. Orbitals of like energies are listed together. Atoms beyond Ne have that basis uncontracted, and SBKJC core potentials, after Huo and Kim (Chem. Phys. Lett. 319, 576). Ionisation from those cores is left out.", "on_G₀W₀'s_levels": "The same sum, on ωB97X-D3(BJ)'s orbitals in that basis, with their binding energies from PySCF's G₀W₀ (density-fitted, by analytic continuation), and with no level moved. Each estimates a band of the photoelectron spectrum, without spin–orbit coupling, though beyond about 20 eV a real band often breaks up into satellites. Levels that DFT puts deeper than 40 eV only keep DFT's energies, and are marked so. A level's make-up is Löwdin's, in the free atoms' orbitals. Each spin has levels of its own, which only roughly stand for the ion's multiplets.", "dipole_and_polarisability": "ωB97M-V without its VV10 term, in PySCF, with all electrons in x2c-TZVPPall and diffuse functions. The polarisability is the electronic part alone, from the dipole in small static fields."}, "checks_against_measurements": ["On 13 measured peak cross sections of main-group molecules (etchants, CO2 and halides of Si, Ga, Ge and Sn), BEB on Hartree–Fock's levels is off by a mean of 1.54 Å² (20.6%), and it misses the limits that were set beforehand (20% in values, 50% in their differences, and 85% of those with the right sign). Its mean signed error is -9.8%, and its largest is 3.71 Å². Its differences between related molecules are 38% off, and 10 of the 11 that are clearly not zero have the right sign. On those 13, BEB on G₀W₀'s levels is off by 22.7%, and misses the limits too. On 7 more (alcohols, oxides of nitrogen and C2H2), which are too few to judge, the two are off by 12.5% and 20.6%, or 16.1% and 19.5% with a rough value for SiMe4.", "The rates, and the cross sections away from the peak, aren't checked.", "On 240 measured photoelectron bands up to 20 eV, of 50 small closed-shell molecules with no metal (matched in order), G₀W₀ is off by a mean of 0.24 eV (1.6%) and at most 1.0 eV, which passes the limit of 3% that was set beforehand. On 58 measured first bands of closed shells, many with heavy atoms, G₀W₀ is off by a mean of 0.15 eV (1.3%) and at most 0.5 eV, which passes the limit of 3% that was set beforehand. Radicals' aren't checked.", "On 16 measured polarisabilities (of hydrides, halides, three metallocenes and OsO4), ωB97M-V is off by a mean of 0.31 Å³ (3.6%), which passes the limit of 6% that was set beforehand, as do its trends. It had no case like this one, so this counts as unchecked."], "vertical_ionisation_energy_eV": {"ωB97M-V": 7.98, "PBE0-D3(BJ)": 8.17, "r²SCAN-D4": 8.19, "B2GP-PLYP-D3(BJ)": 8.06, "CCSD(T)": 8.08}, "Hartree–Fock_orbitals_[binding_eV,kinetic_eV,electrons]": [[8.8, 14.4, 1, "moved to the ionisation energy"], [9.7, 38.3, 2], [12.5, 22.3, 4], [13.0, 34.2, 1], [13.3, 34.2, 1], [14.1, 33.8, 2], [14.4, 22.8, 1], [14.8, 27.6, 2], [14.9, 21.0, 1], [16.4, 33.6, 2], [16.9, 26.1, 2], [17.7, 27.9, 2], [22.9, 38.4, 2], [25.9, 36.8, 2], [29.0, 14.3, 2], [32.3, 46.3, 2], [306.1, 436.0, 4], [422.8, 601.9, 2]], "BEB_cross_section_Å²": {"8 eV": 0.00345, "10 eV": 0.397, "12 eV": 0.977, "15 eV": 2.38, "20 eV": 5.51, "30 eV": 9.82, "50 eV": 13.2, "70 eV": 13.7, "100 eV": 13.2, "200 eV": 10.2, "500 eV": 5.89, "1000 eV": 3.54}, "its_peak": {"eV": 70, "Å²": 13.7}, "BEB_rate_coefficient_for_Maxwellian_electrons_m³_per_s": {"kT = 2 eV": {"value": 5.6e-16, "with_the_methods'_highest_and_lowest_ionisation_energies": [5.1e-16, 5.6e-16]}, "kT = 3 eV": {"value": 3.7e-15, "with_the_methods'_highest_and_lowest_ionisation_energies": [3.5e-15, 3.7e-15]}, "kT = 5 eV": {"value": 2.1e-14, "with_the_methods'_highest_and_lowest_ionisation_energies": [2e-14, 2.1e-14]}, "kT = 10 eV": {"value": 1e-13, "with_the_methods'_highest_and_lowest_ionisation_energies": [1e-13, 1e-13]}}, "on_G₀W₀'s_levels": {"G₀W₀_levels_[binding_eV,kinetic_eV,electrons,make-up]": [[8.4, 15.7, 1, "41% Al 3s, 34% Al 3p"], [8.9, 38.9, 2, "68% N 2p"], [11.9, 22.4, 4, "92% Cl 3p"], [12.3, 35.2, 2, "33% N 2p, 21% C 2p"], [13.3, 34.0, 2, "51% C 2p, 32% H 1s"], [13.7, 22.3, 1, "60% Cl 3p"], [14.1, 21.0, 1, "58% Cl 3p"], [14.1, 28.2, 2, "59% C 2p, 38% H 1s"], [15.3, 34.7, 2, "47% C 2p, 29% N 2p"], [15.7, 26.3, 2, "52% C 2p, 25% H 1s"], [16.4, 27.9, 2, "39% C 2p, 28% N 2p"], [20.5, 39.5, 2, "30% H 1s, 23% C 2s"], [23.1, 38.0, 2, "47% C 2s, 32% H 1s"], [24.6, 14.4, 2, "85% Cl 3s"], [27.6, 47.0, 2, "44% N 2s, 25% C 2s"], [280.1, 435.5, 4, "99% C 1s", "DFT's"], [391.8, 601.4, 2, "100% N 1s", "DFT's"]], "BEB_cross_section_Å²": {"10 eV": 0.393, "12 eV": 1.01, "15 eV": 2.83, "20 eV": 6.38, "30 eV": 11.1, "50 eV": 14.7, "70 eV": 15.2, "100 eV": 14.5, "200 eV": 11.1, "500 eV": 6.38, "1000 eV": 3.82}, "its_peak": {"eV": 68, "Å²": 15.2}, "BEB_rate_coefficient_for_Maxwellian_electrons_m³_per_s": {"kT = 2 eV": 5.9e-16, "kT = 3 eV": 4.1e-15, "kT = 5 eV": 2.4e-14, "kT = 10 eV": 1.1e-13}, "agreement": "Its first level, at 8.44 eV, is 6% above ωB97M-V's vertical ionisation energy. Its peak is 10% above that on Hartree–Fock's levels, and its rate at kT = 3 eV is 11% above theirs."}, "in_ωB97M-V": {"dipole_moment_D": 2.24, "mean_polarisability_Å³": 12.3}, "atoms_in_ωB97X-D3(BJ)_Å": "Al 0.000 0.000 0.000; Cl -0.469 1.550 -1.364; C 2.169 -1.576 0.948; N 1.694 -0.522 0.067; C 2.763 0.040 -0.744; H 2.935 -1.201 1.641; H 1.347 -1.982 1.545; H 2.612 -2.403 0.378; H 2.379 0.827 -1.395; H 3.225 -0.731 -1.375; H 3.551 0.472 -0.113", "run_times": ["ωB97X-D3(BJ) relaxations of a neutral species, with its vibrations, and its single points in four functionals and with spin–orbit coupling, and its ions at that structure, its Hartree–Fock orbitals and its dipole in small fields, in PySCF (11 atoms): 785 s on 4 vCPUs (AMD EPYC).", "ωB97X-D3(BJ) single points of a neutral and its cation, with the neutral's Hartree–Fock orbitals and G0W0 levels, in PySCF (11 atoms): 89 s on 4 vCPUs (AMD EPYC)."]}